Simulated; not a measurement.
{"formula": "K3NaCd2F9", "space_group": "P-3m1", "property": "electric field gradients and quadrupole couplings", "method": {"name": "r²SCAN", "program": "dft", "known_error": "In our tests on 74 crystals, none a known magnet or with a U, 83 quadrupole couplings lay typically 10% from the measured ones, but small ones can be far off, and in four salts with nearly degenerate d orbitals Fe's Mössbauer splittings were mostly 1.6 to 3 times too large."}, "notes": ["The gradients are for atoms at rest. Vzz is the tensor's principal value of largest size. A coupling is the size of eQVzz/h, for the isotope's tabulated quadrupole moment Q (Stone, IAEA, INDC(NDS)-0833, 2021). A site's number counts its element's sites in the structure's order.", "The gradients are those of the magnetic state, whose order, uneven filling of the orbitals or slight distortion can give a site a gradient or an asymmetry that the structure's symmetry forbids. Where it makes a site's atoms differ, the largest is given. An NQR line leaves out the hyperfine field of that order, which would split it.", "The remaining notes are on the crystal's structure and ground state.", "Without a U, r²SCAN can turn an insulating oxide or halide with moments into a metal.", "r²SCAN can give a metal moments that are too large, or that the real one lacks, and can choose the wrong order."], "caution": "The crystal's structure or ground state is in some doubt; see the notes after the results.", "structure": {"cell": {"a": 6.089, "c": 7.518}, "sites": [["K", "1a", 0, 0, 0], ["K", "2d", "1/3", "2/3", 0.3594], ["Na", "1b", 0, 0, 0.5], ["Cd", "2d", "1/3", "2/3", 0.8318], ["F", "3e", 0.5, 0, 0], ["F", "6i", 0.1678, 0.8322, 0.6718]], "relaxed_in": "r²SCAN", "starting_structure": "a calculated one from the Alexandria database"}, "values": {"sites": {"K1": {"Vzz_1e21_V_per_m2": -0.89, "asymmetry": 0.0, "isotope": "39K", "quadrupole_coupling_size_MHz": 1.3, "highest_NQR_line_MHz": 0.652}, "K2": {"Vzz_1e21_V_per_m2": 0.45, "asymmetry": 0.0, "isotope": "39K", "quadrupole_coupling_size_MHz": 0.654, "highest_NQR_line_MHz": 0.327}, "Na": {"Vzz_1e21_V_per_m2": -0.25, "asymmetry": 0.0, "Vzz_axis": "along c", "isotope": "23Na", "quadrupole_coupling_size_MHz": 0.63, "highest_NQR_line_MHz": 0.315}, "Cd": {"Vzz_1e21_V_per_m2": 0.63, "asymmetry": 0.0}, "F1": {"Vzz_1e21_V_per_m2": 13.1, "asymmetry": 0.02}, "F2": {"Vzz_1e21_V_per_m2": 8.57, "asymmetry": 0.0}}}, "ground_state": {"method": "r²SCAN", "program": "dft", "energy_above_hull_meV_per_atom": 18, "magnetic_order": "ferromagnetic", "kind_of_order_is_decided_in_this_method": false}, "notes_on_the_results": {"notes": ["At K1, K2, Cd, F1 and F2, a coarser mesh of k-points may change the gradient by up to a quarter, or by 0.04 × 10²¹ V/m² where it is small.", "The remaining notes are on the crystal's structure and ground state.", "The magnetic order is undecided, since a rougher run with opposed spins, which are slight within the atomic spheres, ended near or below parallel spins and wasn't followed up.", "The ground state's Fermi level lies about 0.2 eV below a gap of about 5.0 eV, with 1 hole between them for every 15 atoms."]}, "run_times": {"this_property": ["r²SCAN single point with electric field gradients, 2 runs (15 atoms, spin-polarised): 35 s (448 k-points) and 36 s (972 k-points) on 16 vCPUs (Intel Xeon)."]}}